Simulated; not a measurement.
{"formula": "Ba3Ir2H12", "space_group": "P-3m1", "property": "lattice thermal conductivity", "of": {"temperature_K": 600}, "method": {"name": "the phonons' Boltzmann equation with three-phonon, four-phonon and isotope scattering, and wave-like tunnelling between branches, on forces from r²SCAN", "program": "The DFT code, phono3py 4.13 and FourPhonon 1.3, with our own scripts for the force constants", "known_error": "In our tests near 300 K, some in PBEsol, crystals that were too anharmonic for this method or had imaginary modes came out at 0.3 to 4 times the measured value."}, "notes": ["The crystal is taken as perfectly ordered, and any mixing of its elements on one kind of site, as in a solid solution, would usually lower the conductivity, and greatly if their masses differ widely.", "An element's sites are numbered in the order in which the structure lists them.", "Wavevectors q are in the reciprocal axes of the conventional cell.", "The values leave out spin–orbit coupling.", "The remaining notes are on the crystal's structure and ground state.", "The gap in r²SCAN is typically 20 to 30% too narrow, by our tests.", "With spin–orbit coupling a gap in r²SCAN is usually too narrow, so it needn't be nearer the real one than the gap without."], "caution": "Some of these results are doubtful; see the notes after them.", "structure": {"cell": {"a": 5.48, "c": 8.887}, "sites": [["Ba", "1a", 0, 0, 0], ["Ba", "2d", "1/3", "2/3", 0.3592], ["Ir", "2d", "1/3", "2/3", 0.7596], ["H", "6i", 0.1867, 0.8133, 0.6528], ["H", "6i", 0.4733, 0.5267, 0.8716]], "relaxed_in": "r²SCAN", "starting_structure": "a calculated one from the Materials Project"}, "values": {"conductivity_W_per_m_K": null}, "ground_state": {"method": "r²SCAN", "program": "dft", "energy_above_hull_meV_per_atom": 0, "magnetic_order": "none"}, "notes_on_the_results": {"notes": ["The conductivity isn't settled, since the calculation gives its phonons a mean width of 24.9% of their frequencies, counting none as over 100%, which is too wide for the method, whose limit is 8%. That width may be the method's error, since the crystal has stiff bonds, with phonons up to 2051 cm⁻¹, and where such bonds swing, as in a molecular ion, this method can overstate four-phonon scattering. Without four-phonon scattering, whose calculated rates are unsure once they are so high, the mean width would be 5.3%. The fitted force constants give no imaginary phonon.", "The solution itself came to 1.14 W/(m K), as a mean over directions. That and the figures below may be far off, and count as no values. In our tests, crystals that were too anharmonic mostly came out at 0.4 to 0.9 times their measured conductivities, but CuI at 4 times. The force constants were fitted to the forces in 82 randomly displaced supercells, with Born charges found by perturbation theory with r²SCAN.", "By direction, the solution came to 1.15 W/(m K) in the plane of a and b, and 1.12 along c.", "The heat capacity is 2.16 MJ/(m³ K). In displacements as large as classical thermal motion's, the cubic forces are 27% of the harmonic ones. The strongest bonds set that figure, which says little of a loosely held atom. Over all the modes, most of which carry little heat, the phonons' widths are on average 24.9% of their frequencies, and would be 5.3% without four-phonon scattering. Four-phonon collisions make 24% of the scattering of those that carry the heat.", "Half of the heat is carried by phonons below 41 cm⁻¹, and nine tenths below 129, in a spectrum that reaches 2051 and whose widest gap runs from 945 to 1632. Half is carried by free paths of over 4.3 nm, in modes that hold 1.6% of the heat capacity. Half is carried by phonons that are faster than 1.5 km/s, and half by those that live longer than 3.0 ps. These medians follow whichever modes still carry the heat, so more scattering can raise them.", "By frequency, in steps of 20 cm⁻¹ from zero, the shares of the heat are 11, 37, 19, 14, 3, 4 and 8%, with 4% above 140. By branch, counted from the lowest at each wavevector, the first 6 carry 11, 25, 19, 6, 8 and 4%, and the other 45 together 27%.", "These are the 8 modes with the largest shares of the heat on this mesh of 405 wavevectors, each with its number of equivalent wavevectors, its frequency, speed and lifetime, and their joint share: branch 3 at q = (1/9, 0, 0), ×6, 25 cm⁻¹, 3.2 km/s, 6.7 ps, 5.9%; branch 2 at q = (1/9, 0, 0), ×6, 13 cm⁻¹, 1.8 km/s, 12 ps, 3.3%; branch 3 at q = (0, 0, 1/5), ×2, 23 cm⁻¹, 2.9 km/s, 12 ps, 3.2%; branch 2 at q = (1/9, 0, 1/5), ×6, 21 cm⁻¹, 1.8 km/s, 12 ps, 3.0%; branch 2 at q = (1/9, 1/9, 0), ×6, 26 cm⁻¹, 1.9 km/s, 13 ps, 2.9%; branch 2 at q = (0, 1/9, 1/5), ×6, 18 cm⁻¹, 1.7 km/s, 11 ps, 2.5%; branch 3 at q = (0, 1/9, 1/5), ×6, 35 cm⁻¹, 3.0 km/s, 3.1 ps, 2.1%; branch 1 at q = (1/9, 0, 1/5), ×6, 19 cm⁻¹, 1.7 km/s, 9.3 ps, 2.1%. The modes nearest Γ also stand for the longer waves that the mesh misses, so their shares, and those of the lowest frequencies, depend on the mesh. The four-phonon rates are sampled at random, so the lifetime and share of a mode that is scattered mostly that way can be far off.", "It would be 25% higher without four-phonon scattering, the same with one isotope of each element, and 1% lower by relaxation times, which treat every collision as resisting the flow. Tunnelling between modes gives 53% of it, or 0.60 W/(m K), which is left out of the shares of the heat above. Our own correction for the longest sound waves, which phono3py's mesh samples poorly, gives 6% of the conductivity. In grains of 100 nm, whose walls scatter every phonon, it is 1.09 W/(m K), or 96% as much. That includes 0.60 W/(m K) of tunnelling, which was calculated again with the walls' scattering added to the modes' widths. Of the heat in those grains, tunnelling aside, half is carried below 44 cm⁻¹ and nine tenths below 130, and the lowest three branches carry 52%. With tunnelling, the conductivity within such a grain is 1.10 W/(m K) along a, 1.10 along b and 1.07 along c. Tunnelling isn't calculated again for the mean values without four-phonon scattering and with one isotope of each element, but is held at 0.60 W/(m K).", "By the fitted force constants, the lowest optical mode at Γ is 47 cm⁻¹, moving the atoms mostly perpendicular to c, with 65% of its kinetic energy on Ir and 33% on Ba (33% on Ba2); and the lowest mode of the waves that double the cell, at A, is 26 cm⁻¹, moving the atoms mostly perpendicular to c, with 56% of its kinetic energy on Ir and 42% on Ba (42% on Ba2). Under 40 cm⁻¹ the fit can be off by tens of cm⁻¹, and can hide a weak instability. A mode can be low because its atoms are heavy, so these shares needn't show which atom is held most loosely.", "At 600 K its phonons are strongly damped. Heat then also shifts their frequencies, which is left out, and can change the value by a third or more. The widths and the four-phonon share may be too high, and the conductivity too low, since the crystal has stiff bonds, with phonons up to 2051 cm⁻¹, and where such bonds swing, as in a molecular ion, this method can overstate four-phonon scattering. Hydrogen's zero-point motion is large, and its effect on the force constants is left out. In our test, r²SCAN gave LiH 1.5 times its measured conductivity, and NaH 3 times a pressed pellet's.", "A separate calculation of its harmonic spectrum, by frozen waves, found no imaginary mode at its own wavevectors."]}, "run_times": {"this_property": ["Drawing of randomly displaced supercells: 2 s on 4 vCPUs (Intel Xeon).", "r²SCAN single point, 86 runs: from 6 s (51 atoms, 2×2×2 k-mesh) to 23 s (85 atoms, 18 k-points) on 16 vCPUs (AMD EPYC), summing to 14 min.", "r²SCAN DFPT permittivity and Born charges with their ground state (17 atoms, 75 k-points, further k-points of its own for the field's response): 11 s on 16 vCPUs (AMD EPYC).", "phono3py and FourPhonon, phonon Boltzmann transport with three-phonon scattering and randomly sampled four-phonon processes, after a fit of force constants to given forces (17 atoms, 405 three-phonon q-points): 2.6 min on 16 vCPUs (Intel Xeon).", "Together these used 4.4 vCPU-hours."]}}